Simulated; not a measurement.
{"formula": "Sc4In3Ga", "space_group": "P4/mmm", "property": "Bader charges", "method": {"name": "r²SCAN, with Bader's analysis of the density", "program": "our DFT code", "known_error": "In our tests on over 100 crystals, our DFT code's and VASP's mean charges of an element differed by 0.01 e in the median, and by about 0.3 e at most, in perchlorates, where our DFT code's match a calculation with all the electrons."}, "notes": ["Sites are numbered by element in the order of the structure's list, and are given only where an element's atoms differ by 0.05 e or more.", "A Bader charge is not an oxidation state: in a salt it's usually smaller, and in an alloy it also counts how the atoms share the space.", "Our own script averages the atoms' charges, and gives any maximum of the density on a bond between two like atoms of a non-metal or metalloid to those atoms.", "Electrons between the atoms, as in an electride, count as an atom's unless the density has a maximum there.", "The remaining notes are on the crystal's structure and ground state.", "r²SCAN can give a metal moments that are too large, or that the real one lacks, and can choose the wrong order."], "caution": "The crystal's structure or ground state is in some doubt; see the notes after the results.", "values": {"mean_charges_e": {"Sc": 1.28, "In": -1.22, "Ga": -1.47}, "charges_of_unlike_sites_e": {"Sc1": 1.24, "Sc2": 1.32}, "mean_basin_volumes_Å3": {"Sc": 13.5, "In": 30.2, "Ga": 26.4}}, "structure": {"cell": {"a": 3.169, "c": 17.018}, "sites": [["Sc", "2g", 0, 0, 0.1297], ["Sc", "2g", 0, 0, 0.389], ["In", "1c", 0.5, 0.5, 0], ["In", "2h", 0.5, 0.5, 0.2582], ["Ga", "1d", 0.5, 0.5, 0.5]], "relaxed_in": "r²SCAN", "starting_structure": "a calculated one from the Alexandria database"}, "ground_state": {"method": "r²SCAN", "program": "our DFT code", "energy_above_hull_meV_per_atom": 16, "magnetic_order": "antiferromagnetic", "kind_of_order_is_decided_in_this_method": false}, "notes_on_the_results": {"notes": ["The remaining notes are on the crystal's structure and ground state.", "The magnetic order is undecided, since the lowest states are too close to rank with confidence."]}, "run_times": {"this_property": ["Our DFT code, r²SCAN single point with Bader charges (8 atoms, 512 k-points, spin-polarised): 97 s on 4 vCPUs (AMD EPYC)."]}}